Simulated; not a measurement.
{"formula": "Fe2Pt3Au", "space_group": "P4/mmm", "property": "optical response and colour of a metal", "method": {"name": "r²SCAN", "program": "dft", "known_error": "In our tests on 21 metals, its reflectance near 633 nm missed the measured one by 4 percentage points in the median, but by 19 to 28 in copper, TiN and AuAl₂, and in an earlier test by 38 in VN."}, "notes": ["The spectrum is that of independent particles, without local fields or spin–orbit coupling. The free electrons' damping isn't calculated, but taken as 0.1 eV. The transitions between bands are smeared by 0.1 eV, and their lifetimes, which would smooth peaks and dips, are left out.", "A reflectance is a flat surface's at normal incidence, and the colour is that of its mirror reflection in daylight. They and ε are means over polarisations. The film is free-standing and has that mean ε, and the sunlight is AM1.5G. The sphere is far smaller than the wavelength, and a value for a range is a mean over photon energy.", "These are the figures of the magnetic order that is given, and can change much with that order. The plasma energy and colour can be far off if the moments are false.", "The lowest plasmon is taken as the first energy at which ε₁ rises through zero with an ε₂ under 2, or under 5 if that zero is sharp. The strongest peak of energy loss can lie far higher. Over 8 eV ε₁ often grazes zero, so the plasmon can be many eV wide, and another zero could have counted. Its energy hasn't been tested against measurement.", "The remaining notes are on the crystal's structure and ground state.", "r²SCAN puts the magnetic metals Cr, Fe and Co too low in energy beside many of their compounds, so one that has been made can seem unstable, most of all where that element is among its competing phases.", "r²SCAN can give a metal moments that are too large, or that the real one lacks, and can choose the wrong order."], "caution": "The crystal's structure or ground state is in some doubt; see the notes after the results.", "structure": {"cell": {"a": 2.77, "c": 11.553}, "sites": [["Fe", "2g", 0, 0, 0.1595], ["Pt", "1c", 0.5, 0.5, 0], ["Pt", "2h", 0.5, 0.5, 0.3117], ["Au", "1b", 0, 0, 0.5]], "relaxed_in": "r²SCAN", "starting_structure": "a calculated one from the Alexandria database"}, "values": {"unscreened_plasma_energy_of_free_electrons_eV": 6.71, "least_unscreened_plasma_energy_over_polarisations_eV": 5.8, "polarisation_of_plasmon_and_onset": "across c", "lowest_plasmon_eV": 22.33, "interband_onset_eV": null, "reflectance_percent": {"450 nm": 61, "550 nm": 63, "633 nm": 63, "650 nm": 63}, "permittivity_at_633_nm": {"ε1": -6.7, "ε2": 27}, "interband_ε2": {"0.5 eV": 44, "0.75 eV": 28, "1 eV": 23, "1.25 eV": 26, "1.5 eV": 26, "2 eV": 26, "3 eV": 14, "5 eV": 6.1}, "plasmonic_quality_−ε1/ε2_at_633_nm": 0.25, "colour_CIELAB": {"L*": 83, "a*": 0, "b*": 2, "C*": 2}, "sunlight_absorbed_by_an_opaque_piece_percent": 33, "daylight_through_a_10_nm_film_percent": 18, "width_of_hyperbolic_range_eV": 0.0, "absorption_of_a_small_sphere_in_water_um2_per_um3": {"400 to 700 nm": 13, "700 to 1350 nm": 4.7}, "mean_interband_ε2_from_800_to_2500_nm": 28}, "ground_state": {"method": "r²SCAN", "program": "dft", "energy_above_hull_meV_per_atom": 31, "magnetic_order": "ferromagnetic", "kind_of_order_is_decided_in_this_method": false}, "notes_on_the_results": {"notes": ["The free electrons' plasma energy is 6.71 eV (7.1 across c and 5.8 along c). The plasmon is given for light polarised across c, where the crystal conducts best. That polarisation's ε₁ first rises through zero at 9.20 eV, but with an ε₂ of 3.3 that is too damped to count as a plasmon. With such a loss a zero counts only if its width is under a fifth of its energy, and this one's width is more than that energy. The lowest zero that is sharp, or has little loss, is the plasmon at 22.33 eV.", "For light polarised across c, the ε₂ of the transitions between bands is already over 1 at 0.3 eV, the lowest energy that is looked at, so no onset is given. A clear window, in which it stays under 1 just above the plasmon, is looked for only where the plasmon lies under 5 eV.", "At 633 nm, depending on the polarisation, it reflects 62% across c and 65% along c, a contrast of 3 points.", "The absorption of a small sphere of it in water has no strong, clear peak between 0.5 and 5 eV, but rises to 82 μm² per μm³ by 5 eV. The sphere's plasmon needs ε₁ near −3.5 and a small ε₂.", "From 7.49 eV to 8 eV, the highest that is looked at, ε₁ is negative for one polarisation and positive for another. But to count as hyperbolic it has to be larger in size than ε₂ in both, and no such range is 0.05 eV wide. Within that stretch it comes nearest at 7.65 eV, where ε is −0.34 + 4.1i across c and 0.30 + 3.7i along c.", "The remaining notes are on the crystal's structure and ground state.", "The magnetic order is undecided, since the lowest states are too close to rank with confidence."]}, "run_times": {"this_property": ["r²SCAN single point with independent-particle optics (6 atoms, 1,568 k-points, 784-point k-mesh for the optics, 112 bands, k·p interpolation between the k-points, spin-polarised): 3.6 min on 4 vCPUs (AMD EPYC)."]}}